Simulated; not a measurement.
{"formula": "CsH2PO3Se", "space_group": "Cm", "property": "spin–orbit splittings at the band edges", "method": {"name": "r²SCAN with spin–orbit coupling", "program": "dft", "known_error": "In our tests on 11 semiconductors with no atom heavier than tellurium, r²SCAN's split-off energies were typically 5% under the measured ones (in Carrier and Wei, arXiv:cond-mat/0403409), while its gaps are usually too narrow, and its spin splittings have had only one test against measurement (Sakano et al., arXiv:1205.3005)."}, "notes": ["The bands, and so the gap, were made self-consistent with spin–orbit coupling, with no atom moved.", "Coordinates of k are in the reciprocal axes of the conventional cell.", "The remaining notes are on the crystal's structure and ground state.", "The gap in r²SCAN is typically 20 to 30% too narrow, by our tests."], "structure": {"cell": {"a": 6.762, "b": 6.632, "c": 6.539, "beta": 104.81}, "sites": [["Cs", "2a", 0, 0, 0], ["H", "4b", 0.1607, 0.2065, 0.5879], ["P", "2a", 0.4912, 0, 0.5219], ["O", "2a", 0.2676, 0, 0.5261], ["O", "4b", 0.0978, 0.3133, 0.6599], ["Se", "2a", 0.5545, 0, 0.2191]], "relaxed_in": "r²SCAN", "starting_structure": "a calculated one from the Open Quantum Materials Database"}, "values": {"r²SCAN_gap_without_the_coupling_eV": 4.43, "r²SCAN_gap_with_the_coupling_eV": 4.32, "valence_top_at": "zone-boundary point k = (0, 0, 0.5)", "conduction_bottom_at": "Γ", "valence_spin_splitting_meV": 0, "valence_spin_splitting_coefficient_α_eV_Å": "under 0.05", "conduction_spin_splitting_meV": 0, "conduction_spin_splitting_coefficient_α_eV_Å": "under 0.05"}, "ground_state": {"method": "r²SCAN", "program": "dft", "energy_above_hull_meV_per_atom": 8, "magnetic_order": "none"}, "notes_on_the_results": {"notes": ["Without the coupling, neither edge is a threefold level that lies clear of the other bands, so no split-off energy is given.", "Spins at the valence edge: the band's two branches lie within 1 meV of each other. Near the zone-boundary point k = (0, 0, 0.5) they have no splitting that is linear in k, or one with a coefficient under 0.05 eV Å. The fit gives about 0.010, which is too small to be resolved here.", "Spins at the conduction edge: the band's two branches lie within 1 meV of each other. Near Γ they have no splitting that is linear in k, or one with a coefficient under 0.05 eV Å. The fit gives about 0.049, which is too small to be resolved here."]}, "run_times": {"this_property": ["r²SCAN+SOC single point with band energies (8 atoms, 75 k-points, with a search for the band edges over many further k-points): 16 s on 16 vCPUs (Intel Xeon)."]}}